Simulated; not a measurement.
{"formula": "ScNbIr2Sb2", "space_group": "Pmn2_1", "property": "large polarons", "method": {"name": "r²SCAN, by Fröhlich's model and Feynman's solution of it, from the band masses, the Born charges and the vibrations at Γ", "program": "dft", "known_error": "In our tests on six simple semiconductors and halides, the electrons' coupling lay within 20% of the value that follows from measurements in five (listed by Devreese, arXiv:cond-mat/0004497) and was half of it in CuCl (whose measured phonon we took from memory), and holes, edges of d or f bands and compounds of Pb, Bi or Po weren't tested."}, "notes": ["Spin–orbit coupling is left out. Where an edge is made of the levels of Ir or Sb, other than s levels, it can change that carrier's mass severalfold, and the other values change with the mass.", "Masses are in electron masses, at the polar phonons' energy from each band edge, and α is the Fröhlich coupling. The model leaves out short-range forces, which can trap a carrier whatever its α.", "Here k is in the reciprocal vectors of the cell that is given."], "caution": "Some of these results are doubtful; see the notes after them.", "structure": {"cell": {"a": 4.424, "b": 8.835, "c": 6.245}, "sites": [["Sc", "2a", 0, 0.1246, 0], ["Nb", "2a", 0, 0.6238, 0.0133], ["Ir", "2a", 0, 0.3851, 0.2717], ["Ir", "2a", 0, 0.8622, 0.2421], ["Sb", "2a", 0, 0.1197, 0.4971], ["Sb", "2a", 0, 0.6308, 0.5179]], "relaxed_in": "r²SCAN", "starting_structure": "a calculated one from the Open Quantum Materials Database"}, "values": {"electron_frohlich_coupling": 0.332, "electron_polaron_binding_meV": 9.4, "electron_polaron_mass_m_e": 0.63, "hole_frohlich_coupling": 0.426, "hole_polaron_binding_meV": 12, "hole_polaron_mass_m_e": 0.83, "mean_longitudinal_polar_phonon_meV": 28}, "ground_state": {"method": "r²SCAN", "program": "dft", "energy_above_hull_meV_per_atom": 0, "magnetic_order": "none"}, "notes_on_the_results": {"notes": ["ε∞ is 15.95 and ε₀ is 22.9, and 1/ε∞ − 1/ε₀, as a mean over directions, is 0.0191. The longitudinal polar modes that screen most lie between 24 and 32 meV.", "Electrons, at a point near k = (0.45, 0, 0): the conductivity mass is 0.60, and α uses ⟨√m⟩² = 0.62. Summed over the polar modes, α is 0.33, and with a mean phonon of 28 meV the length √(ħ/2mω) is 14.7 Å. The polaron is bound by 9.4 meV, and its mass is 0.63.", "Holes, at the zone-boundary point k = (0, 0.5, 0): the conductivity mass is 0.75, and α uses ⟨√m⟩² = 1.0. Summed over the polar modes, α is 0.43, and with a mean phonon of 28 meV the length √(ħ/2mω) is 11.6 Å. The polaron is bound by 12.1 meV, and its mass is 0.83. With the band's anisotropy, the coupling is taken to add to the polaron's mass as α = 0.61 would in a round band. By direction and band, the masses run from about 0.35 to 9.7 or more, so one mass stands for them only roughly.", "With so narrow a calculated gap, ε∞ and a light band's mass can be far off, and the polarons' values with them.", "The remaining notes are on the crystal's structure and ground state.", "Without spin–orbit coupling, a narrow gap in r²SCAN of a compound of Sb, Te, Hg or Tl can be too wide as well as too narrow."]}, "run_times": {"this_property": ["r²SCAN DFPT Γ-point phonons, permittivity and Born charges with their ground state (12 atoms, 96 k-points, further k-points of its own for the field's response): 2.9 min on 16 vCPUs (Intel Xeon).", "r²SCAN single point with band energies (12 atoms, 96 k-points, bands at 99 k-points): 25 s on 16 vCPUs (Intel Xeon).", "r²SCAN single point with band energies, 2 runs (12 atoms, 96 k-points): 19 s (bands at 1 k-point) and 55 s (bands at 56 k-points) on 4 vCPUs (Intel Xeon).", "Together these used 57 vCPU-minutes."]}}